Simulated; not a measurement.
{"formula": "Rb2SrZn2Se4", "space_group": "C2/m", "property": "electric field gradients and quadrupole couplings", "method": {"name": "r²SCAN+rVV10", "program": "dft", "known_error": "In our tests on 74 crystals, 83 quadrupole couplings of various elements lay typically 10% from the measured ones, and within 25% four times in five, though small ones can be far off."}, "notes": ["The gradients are for atoms at rest. Vzz is the tensor's principal value of largest size. A coupling is the size of eQVzz/h, for the isotope's tabulated quadrupole moment Q (Stone, IAEA, INDC(NDS)-0833, 2021). A site's number counts its element's sites in the structure's order.", "The remaining notes are on the crystal's structure and ground state.", "The gap in r²SCAN+rVV10 is typically 20 to 30% too narrow, by our tests."], "values": {"sites": {"Rb": {"Vzz_1e21_V_per_m2": -1.09, "asymmetry": 0.24, "isotope": "87Rb", "quadrupole_coupling_size_MHz": 3.53, "highest_NQR_line_MHz": 1.78}, "Sr": {"Vzz_1e21_V_per_m2": 7.14, "asymmetry": 0.13, "isotope": "87Sr", "quadrupole_coupling_size_MHz": 52.7, "highest_NQR_line_MHz": 8.76}, "Zn": {"Vzz_1e21_V_per_m2": -3.77, "asymmetry": 0.17, "Vzz_axis": "towards a neighbouring Se", "isotope": "67Zn", "quadrupole_coupling_size_MHz": 11.1, "highest_NQR_line_MHz": 3.32}, "Se1": {"Vzz_1e21_V_per_m2": -9.9, "asymmetry": 0.68}, "Se2": {"Vzz_1e21_V_per_m2": 20.3, "asymmetry": 0.12}}}, "structure": {"cell": {"a": 16.198, "b": 4.202, "c": 8.162, "beta": 110.4}, "sites": [["Rb", "4i", 0.1271, 0, 0.545], ["Sr", "2a", 0, 0, 0], ["Zn", "4i", 0.3279, 0, 0.028], ["Se", "4i", 0.2086, 0, 0.1643], ["Se", "4i", 0.4723, 0, 0.244]], "relaxed_in": "r²SCAN+rVV10", "starting_structure": "a calculated one from the Alexandria database"}, "ground_state": {"method": "r²SCAN+rVV10", "program": "dft", "energy_above_hull_meV_per_atom": 18, "magnetic_order": "none"}, "run_times": {"this_property": ["r²SCAN+rVV10 single point with electric field gradients (9 atoms, 160 k-points): 29 s on 4 vCPUs (Intel Xeon)."]}}